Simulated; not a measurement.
{"formula": "TlCoF3", "space_group": "Pm-3m", "property": "Raman spectrum", "method": {"name": "harmonic modes at Γ, from force constants by displacements in r²SCAN+U", "program": "The DFT code, with our own scripts for the modes and their symmetries", "known_error": "In our tests on 11 magnets with a gap, ten of them with a U, half of 62 measured Raman lines were met within 1.2%, and nine in ten within 3.8%."}, "notes": ["The magnetic order has less symmetry than the atoms, and the modes are averaged over its domains, so any splitting that it causes is left out.", "Scattering by magnons is left out.", "The vibrations are calculated without spin–orbit coupling, which can shift them with such heavy atoms.", "The remaining notes are on the crystal's structure and ground state.", "In our tests on five chlorides and bromides, the gap in r²SCAN with a U was up to 1.5 eV too narrow. We have tested no fluoride, whose gap may be several eV too narrow.", "r²SCAN+U can choose the wrong magnetic order, or give one to a crystal that really has none."], "values": {"lines_allowed_by_symmetry": 0, "strongest_line_cm-1": null, "strongest_line_percent_of_area": null, "strongest_line_efficiency_1e-9_per_cm_per_sr": 0, "total_efficiency_1e-9_per_cm_per_sr": 0, "lines": [], "optical_modes_by_where_symmetry_allows_them": {"infrared": "3T1u", "neither Raman nor infrared": "T2u"}}, "structure": {"cell": {"a": 4.136}, "sites": [["Tl", "1a", 0, 0, 0], ["Co", "1b", 0.5, 0.5, 0.5], ["F", "3c", 0, 0.5, 0.5]], "relaxed_in": "r²SCAN+U (U = 2.3 eV on Co)", "starting_structure": "a calculated one from the Materials Cloud three-dimensional crystals database, as copied in the data set Massive Atomic Diversity"}, "ground_state": {"method": "r²SCAN+U", "program": "dft", "energy_above_hull_meV_per_atom": 0, "magnetic_order": "antiferromagnetic"}, "notes_on_the_results": {"notes": ["There is no first-order Raman line. Weaker scattering by pairs of phonons isn't calculated.", "A separate calculation of its harmonic spectrum, by frozen waves, found no imaginary mode at its own wavevectors."]}, "run_times": {"this_property": ["r²SCAN+U finite-difference Γ-point phonons with their ground state (10 atoms, 4×4×4 k-mesh, spin-polarised): 3.0 min on 16 vCPUs (AMD EPYC)."]}}